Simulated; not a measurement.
{"formula": "YAl2", "space_group": "P6_3/mmc", "property": "electric field gradients and quadrupole couplings", "method": {"name": "r²SCAN", "program": "dft", "known_error": "In our tests on 74 crystals, 83 quadrupole couplings of various elements lay typically 10% from the measured ones, and within 25% four times in five, though small ones can be far off."}, "notes": ["The gradients are for atoms at rest. Vzz is the tensor's principal value of largest size. A coupling is the size of eQVzz/h, for the isotope's tabulated quadrupole moment Q (Stone, IAEA, INDC(NDS)-0833, 2021). A site's number counts its element's sites in the structure's order."], "caution": "Some of these results are doubtful; see the notes after them.", "values": {"sites": {"Y1": {"Vzz_1e21_V_per_m2": 0.29, "asymmetry": 0.0}, "Y2": {"Vzz_1e21_V_per_m2": -0.37, "asymmetry": 0.0}, "Al1": {"Vzz_1e21_V_per_m2": 1.46, "asymmetry": 0.0, "Vzz_axis": "along c", "isotope": "27Al", "quadrupole_coupling_size_MHz": 5.18, "highest_NQR_line_MHz": 1.55}, "Al2": {"Vzz_1e21_V_per_m2": 1.32, "asymmetry": 0.16, "Vzz_axis": "at 39° to its shortest bond (to Al)", "isotope": "27Al", "quadrupole_coupling_size_MHz": 4.69, "highest_NQR_line_MHz": 1.4}, "Al3": {"Vzz_1e21_V_per_m2": 1.03, "asymmetry": 0.12, "Vzz_axis": "at right angles to c", "isotope": "27Al", "quadrupole_coupling_size_MHz": 3.67, "highest_NQR_line_MHz": 1.1}}}, "structure": {"cell": {"a": 5.556, "c": 18.123}, "sites": [["Y", "4e", 0, 0, 0.0912], ["Y", "4f", "1/3", "2/3", 0.155], ["Al", "4f", "1/3", "2/3", 0.6269], ["Al", "6g", 0.5, 0, 0], ["Al", "6h", 0.838, 0.676, 0.25]], "relaxed_in": "r²SCAN", "starting_structure": "a calculated one from the Alexandria database"}, "ground_state": {"method": "r²SCAN", "program": "dft", "energy_above_hull_meV_per_atom": 8, "magnetic_order": "none"}, "notes_on_the_results": {"notes": ["By Löwdin's projections, Al1's p orbital along the axis of Vzz holds 0.65 electrons, and the two across it 0.83 each on average; Al2's p orbital along the axis of Vzz holds 0.66 electrons, and the two across it 0.84 each on average; Al3's p orbital along the axis of Vzz holds 0.68 electrons, and the two across it 0.83 each on average. These counts move charge from anions to cations, so they compare only between sites with like neighbours, and to about 0.03 electron. In our tests an imbalance of under 0.2 electron followed the gradient poorly.", "At Y1 and Y2, a coarser mesh of k-points may change the gradient by up to a quarter, or by 0.04 × 10²¹ V/m² where it is small.", "The remaining notes are on the crystal's structure and ground state.", "The crystal lies 8 meV per atom above another structure of this formula, one from the Materials Project in space group Fd-3m."]}, "run_times": {"this_property": ["r²SCAN single point with electric field gradients, 2 runs (24 atoms): 5 s (243 k-points) and 10 s (576 k-points) on 16 vCPUs (AMD EPYC).", "r²SCAN single point (24 atoms, 243 k-points): 20 s on 16 vCPUs (Intel Xeon).", "Together these used 9.3 vCPU-minutes."]}}